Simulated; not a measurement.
{"formula": "Ni3AsP", "space_group": "P2_1/c", "property": "electric field gradients and quadrupole couplings", "method": {"name": "r²SCAN", "program": "our DFT code", "known_error": "In our tests on 74 crystals, 83 quadrupole couplings of various elements lay typically 10% from the measured ones, and within 25% four times in five, though small ones can be far off."}, "notes": ["The gradients are for atoms at rest. Vzz is the tensor's principal value of largest size. A coupling is the size of eQVzz/h, for the isotope's tabulated quadrupole moment Q (Stone, IAEA, INDC(NDS)-0833, 2021). A site's number counts its element's sites in the structure's order."], "caution": "Some of these results are doubtful; see the notes after them.", "structure": {"cell": {"a": 6.36, "b": 5.543, "c": 7.225, "beta": 97.05}, "sites": [["Ni", "4e", 0.0938, 0.1388, 0.1127], ["Ni", "4e", 0.1977, 0.5366, 0.941], ["Ni", "4e", 0.277, 0.0435, 0.8161], ["As", "4e", 0.4553, 0.2443, 0.593], ["P", "4e", 0.0752, 0.7439, 0.6622]], "relaxed_in": "r²SCAN", "starting_structure": "a calculated one from the Alexandria database"}, "values": {"sites": {"Ni1": {"Vzz_1e21_V_per_m2": -2.76, "asymmetry": 0.49, "isotope": "61Ni", "quadrupole_coupling_size_MHz": 10.8, "highest_NQR_line_MHz": 5.62}, "Ni2": {"Vzz_1e21_V_per_m2": -2.1, "asymmetry": 0.39, "isotope": "61Ni", "quadrupole_coupling_size_MHz": 8.23, "highest_NQR_line_MHz": 4.22}, "Ni3": {"Vzz_1e21_V_per_m2": 3.1, "asymmetry": 0.29, "isotope": "61Ni", "quadrupole_coupling_size_MHz": 12.2, "highest_NQR_line_MHz": 6.16}, "As": {"Vzz_1e21_V_per_m2": -8.31, "asymmetry": 0.53, "Vzz_axis": "at 61° to its shortest bond (to Ni)", "isotope": "75As", "quadrupole_coupling_size_MHz": 62.5, "highest_NQR_line_MHz": 32.7}, "P": {"Vzz_1e21_V_per_m2": 2.8, "asymmetry": 0.37}}}, "ground_state": {"method": "r²SCAN", "program": "our DFT code", "energy_above_hull_meV_per_atom": 75, "magnetic_order": "none"}, "notes_on_the_results": {"notes": ["By Löwdin's projections, As's p orbital along the axis of Vzz holds 1.31 electrons, and the two across it 1.18 each on average. These counts move charge from anions to cations, so they compare only between sites with like neighbours, and to about 0.03 electron. In our tests an imbalance of under 0.2 electron followed the gradient poorly.", "The gradient at Ni1, Ni2 and Ni3 is less sure than the known error says. In our repeats of gradients over 0.3 × 10²¹ V/m² that passed our other checks, our DFT code's and VASP's sizes differed by over a quarter at 17 of 48 sites of Ni and 12 of 44 of Ir, against 4% of all others.", "At Ni1, Ni2, Ni3 and P, a coarser mesh of k-points may change the gradient by up to a quarter, or by 0.04 × 10²¹ V/m² where it is small."]}, "run_times": {"this_property": ["Our DFT code, r²SCAN single point with electric field gradients, 2 runs (20 atoms): 49 s (336 k-points) and 65 s (720 k-points) on 16 vCPUs (Intel Xeon).", "Our DFT code, r²SCAN single point (20 atoms, 336 k-points): 67 s on 16 vCPUs (Intel Xeon).", "Together these used 48 vCPU-minutes."]}}